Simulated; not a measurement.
{"formula": "Ba3Al5", "space_group": "P6_3/mmc", "property": "shifts of the vibrations at Γ with pressure", "method": {"name": "harmonic modes at Γ, from force constants by perturbation theory in r²SCAN, in cells with 2% less and more volume, with the shape and atoms relaxed", "program": "The DFT code, with our own scripts for the modes and their slopes", "known_error": "In our only test on a metal, Sb, the slope was nearly twice the measured one, while in 14 insulators without moments, half of 62 measured slopes, all under 10 cm⁻¹ per GPa, were met within 0.4."}, "notes": ["A Grüneisen parameter is −d ln ν/d ln V, and a slope is that times the frequency over the bulk modulus, both at zero pressure and 0 K.", "Under 50 cm⁻¹ neither a Grüneisen parameter nor a slope counts as a value, since a small error in the forces can change them much.", "In our tests, two codes' Grüneisen parameters differed by up to 0.15 for lines above 170 cm⁻¹, and mostly by up to 0.4 for those from 90 to 150, and none under 90 was compared. For a line near 90 cm⁻¹ that pressure softens fast, they were −5.9 and −4.4.", "In our tests on 20 non-magnetic metals in r²SCAN, 1.5 times the k-points along each axis changed the highest line's Grüneisen parameter by 3% or less in 18, and by 10 and 14% in the other two.", "The k-points can move a metal's low modes far: in our tests a denser mesh raised one by half in one metal, and made a large imaginary one real in another."], "caution": "Some of these results are doubtful; see the notes after them.", "structure": {"cell": {"a": 6.041, "c": 14.856}, "sites": [["Ba", "2a", 0, 0, 0], ["Ba", "4f", "1/3", "2/3", 0.126], ["Al", "4f", "1/3", "2/3", 0.616], ["Al", "6h", 0.8439, 0.6878, 0.25]], "relaxed_in": "r²SCAN", "starting_structure": "a calculated one from the Materials Project"}, "values": {"highest_mode_slope_cm-1_per_GPa": 9.7, "highest_mode_gruneisen_parameter": 1.11, "least_gruneisen_parameter_of_modes_from_50_cm-1": 0.75, "modes": [{"frequency_cm-1": 36, "symmetry": "B2u", "allowed_in": "neither Raman nor infrared", "gruneisen_parameter": null, "slope_cm-1_per_GPa": null, "kinetic_energy_and_motion": "Ba 99%"}, {"frequency_cm-1": 37, "symmetry": "A2u", "allowed_in": "infrared", "gruneisen_parameter": null, "slope_cm-1_per_GPa": null, "kinetic_energy_and_motion": "Ba 91%"}, {"frequency_cm-1": 43, "symmetry": "E2g", "allowed_in": "Raman", "gruneisen_parameter": null, "slope_cm-1_per_GPa": null, "kinetic_energy_and_motion": "Ba 70%, Al 30%"}, {"frequency_cm-1": 53, "symmetry": "E2u", "allowed_in": "neither Raman nor infrared", "gruneisen_parameter": 1.3, "slope_cm-1_per_GPa": 1.9, "kinetic_energy_and_motion": "Ba 99%"}, {"frequency_cm-1": 67, "symmetry": "E1u", "allowed_in": "infrared", "gruneisen_parameter": 1.1, "slope_cm-1_per_GPa": 2.0, "kinetic_energy_and_motion": "Ba 92%"}, {"frequency_cm-1": 74, "symmetry": "B1g", "allowed_in": "neither Raman nor infrared", "gruneisen_parameter": 2.2, "slope_cm-1_per_GPa": 4.6, "kinetic_energy_and_motion": "Ba 92%"}, {"frequency_cm-1": 88, "symmetry": "E2u", "allowed_in": "neither Raman nor infrared", "gruneisen_parameter": 1.1, "slope_cm-1_per_GPa": 2.7, "kinetic_energy_and_motion": "Ba 93%"}, {"frequency_cm-1": 90, "symmetry": "E1g", "allowed_in": "Raman", "gruneisen_parameter": 1.3, "slope_cm-1_per_GPa": 3.2, "kinetic_energy_and_motion": "Ba 96%"}, {"frequency_cm-1": 92, "symmetry": "B2u", "allowed_in": "neither Raman nor infrared", "gruneisen_parameter": 1.0, "slope_cm-1_per_GPa": 2.6, "kinetic_energy_and_motion": "Ba 97%"}, {"frequency_cm-1": 95, "symmetry": "A1g", "allowed_in": "Raman", "gruneisen_parameter": 1.1, "slope_cm-1_per_GPa": 2.8, "kinetic_energy_and_motion": "Ba 97%"}, {"frequency_cm-1": 124, "symmetry": "B1g", "allowed_in": "neither Raman nor infrared", "gruneisen_parameter": 1.5, "slope_cm-1_per_GPa": 5.2, "kinetic_energy_and_motion": "Al 93%"}, {"frequency_cm-1": 134, "symmetry": "A2u", "allowed_in": "infrared", "gruneisen_parameter": 2.0, "slope_cm-1_per_GPa": 7.4, "kinetic_energy_and_motion": "Al 67%, Ba 33%"}, {"frequency_cm-1": 136, "symmetry": "E1u", "allowed_in": "infrared", "gruneisen_parameter": 1.7, "slope_cm-1_per_GPa": 6.3, "kinetic_energy_and_motion": "Al 77%, Ba 23%"}, {"frequency_cm-1": 136, "symmetry": "E2g", "allowed_in": "Raman", "gruneisen_parameter": 1.7, "slope_cm-1_per_GPa": 6.6, "kinetic_energy_and_motion": "Al 79%, Ba 21%"}, {"frequency_cm-1": 149, "symmetry": "B2u", "allowed_in": "neither Raman nor infrared", "gruneisen_parameter": 3.7, "slope_cm-1_per_GPa": 15.6, "kinetic_energy_and_motion": "Al 97%"}, {"frequency_cm-1": 157, "symmetry": "A1g", "allowed_in": "Raman", "gruneisen_parameter": 3.2, "slope_cm-1_per_GPa": 14.0, "kinetic_energy_and_motion": "Al 97%"}, {"frequency_cm-1": 159, "symmetry": "E2u", "allowed_in": "neither Raman nor infrared", "gruneisen_parameter": 1.1, "slope_cm-1_per_GPa": 4.8, "kinetic_energy_and_motion": "Al 93%"}, {"frequency_cm-1": 164, "symmetry": "E1g", "allowed_in": "Raman", "gruneisen_parameter": 1.1, "slope_cm-1_per_GPa": 4.9, "kinetic_energy_and_motion": "Al 97%"}, {"frequency_cm-1": 183, "symmetry": "E2g", "allowed_in": "Raman", "gruneisen_parameter": 1.22, "slope_cm-1_per_GPa": 6.3, "kinetic_energy_and_motion": "Al 92%"}, {"frequency_cm-1": 185, "symmetry": "E1u", "allowed_in": "infrared", "gruneisen_parameter": 1.16, "slope_cm-1_per_GPa": 6.0, "kinetic_energy_and_motion": "Al 92%"}, {"frequency_cm-1": 201, "symmetry": "A2g", "allowed_in": "neither Raman nor infrared", "gruneisen_parameter": 1.04, "slope_cm-1_per_GPa": 5.9, "kinetic_energy_and_motion": "Al 100%"}, {"frequency_cm-1": 201, "symmetry": "B1u", "allowed_in": "neither Raman nor infrared", "gruneisen_parameter": 1.05, "slope_cm-1_per_GPa": 6.0, "kinetic_energy_and_motion": "Al 100%"}, {"frequency_cm-1": 237, "symmetry": "E1g", "allowed_in": "Raman", "gruneisen_parameter": 1.11, "slope_cm-1_per_GPa": 7.4, "kinetic_energy_and_motion": "Al 99%"}, {"frequency_cm-1": 242, "symmetry": "E2u", "allowed_in": "neither Raman nor infrared", "gruneisen_parameter": 1.06, "slope_cm-1_per_GPa": 7.2, "kinetic_energy_and_motion": "Al 99%"}, {"frequency_cm-1": 243, "symmetry": "E2g", "allowed_in": "Raman", "gruneisen_parameter": 0.77, "slope_cm-1_per_GPa": 5.3, "kinetic_energy_and_motion": "Al 99%"}, {"frequency_cm-1": 244, "symmetry": "E1u", "allowed_in": "infrared", "gruneisen_parameter": 0.75, "slope_cm-1_per_GPa": 5.2, "kinetic_energy_and_motion": "Al 99%"}, {"frequency_cm-1": 286, "symmetry": "B1g", "allowed_in": "neither Raman nor infrared", "gruneisen_parameter": 1.32, "slope_cm-1_per_GPa": 10.6, "kinetic_energy_and_motion": "Al 100%"}, {"frequency_cm-1": 287, "symmetry": "A2u", "allowed_in": "infrared", "gruneisen_parameter": 1.41, "slope_cm-1_per_GPa": 11.4, "kinetic_energy_and_motion": "Al 100%"}, {"frequency_cm-1": 306, "symmetry": "B2u", "allowed_in": "neither Raman nor infrared", "gruneisen_parameter": 1.14, "slope_cm-1_per_GPa": 9.8, "kinetic_energy_and_motion": "Al 100%"}, {"frequency_cm-1": 309, "symmetry": "A1g", "allowed_in": "Raman", "gruneisen_parameter": 1.11, "slope_cm-1_per_GPa": 9.7, "kinetic_energy_and_motion": "Al 100%"}], "bulk_modulus_GPa": 35, "percent_change_of_axes_for_1_percent_of_volume": {"a": 0.37, "c": 0.25}}, "ground_state": {"method": "r²SCAN", "program": "dft", "energy_above_hull_meV_per_atom": 4, "magnetic_order": "none"}, "notes_on_the_results": {"notes": ["If it's really a metal, free electrons largely hide the infrared lines.", "A separate calculation of its harmonic spectrum, by frozen waves, found no imaginary mode at its own wavevectors."]}, "run_times": {"this_property": ["r²SCAN relaxation in a fixed cell, 7 runs (16 atoms, 256 k-points): from 11 s (2 steps) to 18 s (4 steps) on 16 vCPUs (AMD EPYC), summing to 1.8 min.", "r²SCAN DFPT Γ-point phonons with their ground state, 3 runs (16 atoms, 256 k-points): 10 to 13 min each on 16 vCPUs (AMD EPYC), summing to 35 min.", "Together these used 9.8 vCPU-hours."]}}